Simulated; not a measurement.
{"formula": "CaF2", "space_group": "P-62m", "property": "band gap", "method": {"name": "HSE06, without phonons or spin–orbit coupling, but for the values that name the coupling", "program": "dft"}, "structure": {"cell": {"a": 6.007, "c": 3.489}, "sites": [["Ca", "1a", 0, 0, 0], ["Ca", "2d", "1/3", "2/3", 0.5], ["F", "3f", 0.4107, 0, 0], ["F", "3g", 0.7422, 0, 0.5]], "relaxed_in": "r²SCAN", "starting_structure": "a calculated one from the Open Quantum Materials Database"}, "values": {"band_gap_eV": 9.37, "gap_type": "direct", "valence_top_at": "Γ", "conduction_bottom_at": "Γ", "least_direct_gap_eV": 9.37, "band_gap_with_spin_orbit_eV": 9.35}, "measured": ["Measured on CaF2 (Fm-3m): band gap 12.5 eV.", "Measured on CaF2 (Fm-3m): band gap 11.8 eV.", "Measured on CaF2 (fluorite, Fm-3m): band gap 12.2 eV (low temperature).", "Measured on CaF2 (Fm-3m): smallest direct gap 12.1 eV (far-UV reflectance)."], "ground_state": {"method": "r²SCAN", "program": "dft", "energy_above_hull_meV_per_atom": 45, "band_gap_eV": 7.86, "magnetic_order": "none"}, "notes_on_the_results": {"notes": ["The gap with spin–orbit coupling is HSE06's, less the 0.02 eV that the coupling takes from the gap in r²SCAN on this structure.", "The remaining notes are on the crystal's structure and ground state.", "The crystal lies 45 meV per atom above another structure of this formula, a measured one (COD 2300449) in space group Fm-3m."], "on_the_method": {"known_error": "In our tests on 19 halides to which it gave over 6 eV, HSE06 was 2 eV narrower than the measured gap on average."}}, "run_times": {"this_property": ["HSE06 single point with band energies (9 atoms, 54 k-points, bands at 2 k-points): 9 s on 16 vCPUs (AMD EPYC).", "r²SCAN+SOC single point with band energies (9 atoms, 112 k-points, with a search for the band edges over many further k-points): 10 s on 16 vCPUs (AMD EPYC).", "Together these used 5.1 vCPU-minutes.", "Of these, the runs added for a study of the band edges with spin–orbit coupling (methods run: r²SCAN+SOC) used 2.7 vCPU-minutes.", "A calculation may also rest on runs that weren't added for it."]}}